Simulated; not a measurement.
{"fragment": "MoF6", "formula": "MoF6", "covered_by": "Al*, 6 in the cell, or 5.4 a nm²", "face": "Mo(321)", "about": "Part of a network of reactions for the thermal atomic layer deposition of Mo on itself. The slab was cut from the crystal at rev-vdW-DF2's lattice (a = 3.149 Å), and is 8.2 Å thick, with its lowest 45% of atoms held. It has narrow (110) terraces, between close-packed steps. In rev-vdW-DF2's tests of this slab with Cl, CO and an adatom, a finer k-mesh than the energies' moved an energy of adsorption by up to 0.02 eV (0.9%), a wider cell (where the site was the same) by 0.010 eV (0.5%), and more held layers by 0.007 eV (0.4%), where the percentages are of those energies' mean size.", "method": "Plane-wave PAW DFT in our DFT code. rev-vdW-DF2 made the structures and vibrations, from starts that learned potentials proposed, and r²SCAN+rVV10, optB88-vdW and RPBE are single points on those structures. optB88-vdW is close kin to rev-vdW-DF2, so their agreement shows little. RPBE has no dispersion, so it binds large fragments too weakly, to the slab and to each other. A star marks what is adsorbed. Energies are electronic, with no zero-point energy unless they say so. PET-MAD ran with D3 dispersion. The slab is Mo66, with its lowest 30 atoms held, in a cell of 1.11 nm² by 27.5 Å, with a dipole correction. Its k-mesh is 2×2 shifted for structures and 3×3 for energies, which are extrapolated from a Gaussian smearing of 0.2 eV. Each energy had a search for lower electronic states. rev-vdW-DF2's also tested for a magnet, and the other methods have spin only where it found one. In a bond or a structure the slab's atoms are marked (s) and the layer's (l), and z is from the slab's highest atom under the layer alone. Atoms count as bonded within 1.22 times the sum of their covalent radii plus 0.1 Å, and hollows of different stacking aren't told apart. Wavenumbers are with the slab held still, so by the reduced mass the stretch of a bond to one of its atoms is too low, by up to about half where that atom is much the lighter. The layer is held still too, so the stretch of a heavy atom's bond to one of its light atoms can be several times too low. The layer serves as the surface. Its atoms stay near their places in the lowest arrangement found in which all touch the slab, and none of the slab's moves by over about 1.8 Å. Each energy is taken against that layer alone. Whatever the equation names is added to the whole layer. Whether such a layer would form, or last at a process's temperature, isn't tested here.", "the_layer_alone_in_rev-vdW-DF2": {"copies_by_their_bonds": {"Al to 6 Mo": 6}, "contacts_of_bonding_length_between_copies": {"Al–Al": 6}}, "known_errors": ["Against 9 binding energies of H, O and small molecules on Ru, Rh and Ir, derived from measurements, the mean absolute error was 0.33 eV (29% of the mean size) in rev-vdW-DF2, 0.49 (43%) in r²SCAN+rVV10, 0.33 (29%) in optB88-vdW and 0.29 (25%) in RPBE. In rev-vdW-DF2, all of them were too strong. RPBE's error is mostly that of NH₃ and two alkanes, which it binds too weakly or not at all. In rev-vdW-DF2, 7 differences between them of over 0.2 eV (0.61 on average) were 25% off, and 100% had the right sign. So rev-vdW-DF2 missed our pass mark (0.2 eV and 25%, with differences under 50% off and 85% right in sign). Trends between faces are barely tested. No measured case had a halogen, a precursor or a large ligand, or was on Mo or a compound.", "In all 26 whole reactions that were checked against tabulated enthalpies (of metal halides, carbonyls and RuO₄), all four methods put the way from the gaseous precursor to the film too far uphill, by a mean 1.6 to 1.9 eV a molecule (47% to 57% of the mean size). Their spread doesn't show this error, and how it's shared among the steps is unknown.", "That check is of clean faces. Among spectators only two values were checked, water's binding among O on Ru and CO's barrier to burning among O on Rh (with 0.44 of a layer, against the measured 0.5), and the mean absolute error was 0.18 eV (20% of the mean size) in rev-vdW-DF2, 0.33 (37%) in r²SCAN+rVV10, 0.18 (21%) in optB88-vdW and 0.27 (30%) in RPBE. These are too few for a pass.", "A lower arrangement may exist. A fragment that is no step's reactant has seldom had such a start.", "Of 161 random states and tops on covered faces, a search twice as long from another seed found one lower by over 0.1 eV for 29 (18%), by 1.12 eV at most, and only a higher one for 25. It found one for 1 of the 2 that had none.", "In 14 random cases with no spin in the narrower cells, VASP's r²SCAN+rVV10 gave the saddles' heights over their two ends within 0.008 eV of this program's on average (1.0% of their mean size), and 0.04 eV at worst."], "search": "The learned potential PET-MAD relaxed 112 starts, and then 96 changes to the lowest. The starts brought the free molecule down onto the layer, and as that could bond its centre to the surface, 72 more were docked. Another learned potential relaxed the lowest again, with more starts. DFT relaxed 3 of the proposed structures.", "reaction": "MoF6(g) → MoF6*", "its_energy_eV": {"covered": {"rev-vdW-DF2": -3.37, "r²SCAN+rVV10": -3.99, "optB88-vdW": -3.54, "RPBE": -1.68, "range": "2.31 eV, 73% of their mean size (0.62 eV without RPBE)", "signs": "agree"}}, "in_rev-vdW-DF2": {"bonded": "Mo to 1 Al and 4 Mo; F to 1 Mo (×2); F to 1 Al (×2); F to 2 Mo", "bonds_to_the_slab_Å": {"Mo1–Mo(s)": [2.84, 2.86, 3.05, 3.43], "Mo1–Al(l)": [3.1], "F2–Mo(s)": [2.17], "F3–Al(l)": [1.78], "F4–Mo(s)": [2.28, 2.36], "F6–Al(l)": [1.77], "F7–Mo(s)": [2.13]}, "own_bonds_Å": {"Mo1–F2": 2.03, "Mo1–F3": 2.14, "Mo1–F4": 2.11, "Mo1–F5": 1.91, "Mo1–F6": 2.21, "Mo1–F7": 2.01}, "bader_charge_e": -2.41, "bader_charges_e": {"Mo1": 1.82, "F2": -0.65, "F3": -0.82, "F4": -0.7, "F5": -0.57, "F6": -0.84, "F7": -0.65}, "work_function_eV": {"the_layer_alone": 4.58, "with_it": 5.54}, "structure_Å": "Mo1 0.00 0.00 1.99; F2 1.79 0.88 2.32; F3 -0.56 -2.01 2.46; F4 1.60 -1.29 1.52; F5 -0.20 0.15 3.88; F6 -2.18 -0.10 2.35; F7 -0.45 1.95 2.10; Mo(s) -0.88 -0.01 -0.71; Mo(s) 1.15 -1.88 -0.64; Mo(s) 0.05 2.37 0.07; Mo(s) 2.15 0.59 0.20; Al(l) -1.13 -2.68 0.91; Al(l) -3.11 -0.57 0.92"}, "notes": ["On the clean face it relaxed to MoF4* + 2 F*."], "run_times": ["a search for a fragment's layers with the learned potential PET-MAD (90 atoms): 1,869 s on 16 vCPUs (AMD EPYC).", "anneals by molecular dynamics, and relaxations with a learned potential, and not DFT (72 atoms): 137 s on one shared H100.", "relaxations with a learned potential, and not DFT, 2 runs (72 to 79 atoms): 1 to 13 s each on one shared H100.", "rev-vdW-DF2 relaxation of a slab in our DFT code, 6 runs (72 to 79 atoms): 47 to 1,332 s each on 16 vCPUs (AMD EPYC, Intel Xeon).", "rev-vdW-DF2 single point on a slab in our DFT code, with a search for lower electronic states, 4 runs (72 to 79 atoms): 32 to 669 s each on 16 vCPUs (AMD EPYC, Intel Xeon).", "a search for a fragment's poses with the learned potential PET-MAD (79 atoms): 699 s on 16 vCPUs (Intel Xeon).", "r²SCAN+rVV10 single point on a slab in our DFT code, with a search for lower electronic states, 2 runs (72 to 79 atoms): 295 to 578 s each on 16 vCPUs (Intel Xeon).", "optB88-vdW single point on a slab in our DFT code, with a search for lower electronic states, 2 runs (72 to 79 atoms): 50 to 120 s each on 16 vCPUs (AMD EPYC).", "RPBE single point on a slab in our DFT code, with a search for lower electronic states, 2 runs (72 to 79 atoms): 46 to 71 s each on 16 vCPUs (AMD EPYC, Intel Xeon).", "rev-vdW-DF2 force constants of an adsorbate by finite differences in our DFT code, 2 runs (79 atoms): 282 to 1,258 s each on 16 vCPUs (AMD EPYC, Intel Xeon)."]}